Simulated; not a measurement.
{"formula": "La3Rh2Au4", "space_group": "C2/m", "property": "Bader charges", "method": {"name": "r²SCAN, with Bader's analysis of the density", "program": "our DFT code", "known_error": "In our tests on over 100 crystals, our DFT code's and VASP's mean charges of an element differed by 0.01 e in the median, and by about 0.3 e at most, in perchlorates, where our DFT code's match a calculation with all the electrons."}, "notes": ["Sites are numbered by element in the order of the structure's list, and are given only where an element's atoms differ by 0.05 e or more.", "A Bader charge is not an oxidation state: in a salt it's usually smaller, and in an alloy it also counts how the atoms share the space.", "Our own script averages the atoms' charges, and gives any maximum of the density on a bond between two like atoms of a non-metal or metalloid to those atoms.", "Electrons between the atoms, as in an electride, count as an atom's unless the density has a maximum there.", "The values leave out spin–orbit coupling."], "values": {"mean_charges_e": {"La": 1.54, "Rh": -0.64, "Au": -0.83}, "charges_of_unlike_sites_e": {"La1": 1.62, "La2": 1.5, "Au1": -0.73, "Au2": -0.93}, "mean_basin_volumes_Å3": {"La": 21.6, "Rh": 21.9, "Au": 25.2}}, "structure": {"cell": {"a": 10.187, "b": 4.674, "c": 9.411, "beta": 111.04}, "sites": [["La", "2a", 0, 0, 0], ["La", "4i", 0.375, 0, 0.3042], ["Rh", "4i", 0.3879, 0, 0.7098], ["Au", "4i", 0.127, 0, 0.4521], ["Au", "4i", 0.2863, 0, 0.9378]], "relaxed_in": "r²SCAN", "starting_structure": "a calculated one from the Alexandria database"}, "ground_state": {"method": "r²SCAN", "program": "our DFT code", "energy_above_hull_meV_per_atom": 94, "magnetic_order": "none"}, "run_times": {"this_property": ["Our DFT code, r²SCAN single point with Bader charges (9 atoms, 480 k-points): 11 s on 16 vCPUs (AMD EPYC)."]}}